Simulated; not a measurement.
{"formula": "HgGaAlSe4", "space_group": "I-4", "property": "relaxed structure and formation energy", "method": {"name": "r²SCAN+rVV10", "program": "dft"}, "notes": ["A learned potential took the relaxation's first steps, and DFT finished it. No distortion of lower symmetry was looked for, except any that an order of spins or orbitals brings, so the crystal may be unstable against one.", "The values with spin–orbit coupling rest on a further run, with no atom moved. All the others leave it out.", "The hull is built from a list of measured and predicted phases of these elements, in the same method. Most of those were relaxed by a learned potential and then loosely by DFT, which in a few left the potential's cell as it was.", "Our list of phases has no other structure of this formula, so none was compared.", "The gap in r²SCAN+rVV10 is typically 20 to 30% too narrow, by our tests.", "With spin–orbit coupling a gap in r²SCAN+rVV10 is usually too narrow, so it needn't be nearer the real one than the gap without."], "structure": {"cell": {"a": 5.765, "c": 10.738}, "sites": [["Hg", "2a", 0, 0, 0], ["Ga", "2b", 0, 0, 0.5], ["Al", "2c", 0, 0.5, 0.25], ["Se", "8g", 0.2248, 0.2373, 0.6404]], "relaxed_in": "r²SCAN+rVV10", "before_relaxation": {"source": "a calculated one, made by putting other elements into a structure from the Materials Project or the Crystallography Open Database and relaxing it with the learned potential PET-OMat", "space_group": "I-4", "cell": {"a": 5.883, "c": 10.966}, "sites": [["Hg", "2a", 0, 0, 0], ["Ga", "2b", 0, 0, 0.5], ["Al", "2c", 0, 0.5, 0.25], ["Se", "8g", 0.2285, 0.2342, 0.6398]]}}, "values": {"formation_energy_eV_per_atom": -0.704, "energy_above_hull_meV_per_atom": 1, "cohesive_energy_eV_per_atom": 3.32, "band_gap_eV": 1.57, "gap_is_direct": true, "least_direct_gap_eV": 1.57, "density_g_per_cm3": 5.71, "volume_Å3_per_atom": 25.49, "magnetic_order": "none", "formation_energy_with_spin_orbit_eV_per_atom": -0.707, "band_gap_with_spin_orbit_eV": 1.45, "least_direct_gap_with_spin_orbit_eV": 1.45, "dimensions_of_bonding": 3, "is_polar": false, "nearest_neighbours_Å": {"Al–Se": 2.4, "Ga–Se": 2.41, "Hg–Se": 2.66}, "neighbours": {"Hg": "4 Se at 2.66 Å [HgSe₄ tetrahedron]", "Ga": "4 Se at 2.41 Å [GaSe₄ tetrahedron, angles 103 to 113°]", "Al": "4 Se at 2.40 Å [AlSe₄ tetrahedron, angles 104 to 121°]", "Se": "1 Al at 2.40 Å, 1 Ga at 2.41 Å and 1 Hg at 2.66 Å"}, "shortest_distances_of_other_pairs_Å": {"Hg–Al": 3.94, "Ga–Al": 3.94}, "lowest_mixture_of_other_formulas": [{"formula": "HgAl2Se4", "space_group": "I-4", "share_of_atoms": 0.5, "formation_energy_eV_per_atom": -0.813, "structure_is_from": "the Materials Project"}, {"formula": "HgGa2Se4", "space_group": "I-4", "share_of_atoms": 0.5, "formation_energy_eV_per_atom": -0.596, "structure_is_from": "the Materials Project"}], "energy_above_that_mixture_meV_per_atom": 1}, "notes_on_the_results": {"notes": ["Through its 4 Se, Hg shares corners with 4 Ga and 4 Al. Through its 4 Se, Ga shares corners with 4 Hg and 4 Al. Through its 4 Se, Al shares corners with 4 Hg and 4 Ga.", "The formation energy is relative to solid Hg, α-Ga, fcc Al and trigonal Se.", "No moments survive from a start with parallel spins.", "The band gap is direct, at Γ."], "on_the_method": {"known_error": "On compounds with a large volume per atom in our tests, it missed measured formation enthalpies by 0.06 eV per atom and volumes by 1.7% on average. Its competing phases and elements may have used any of our builds. Put on one zero, their energies agreed within 0.13 meV per atom in nine of ten, but about one magnetic run in fifty ended in another state."}}, "run_times": {"relaxation_and_ground_state": ["The learned potential PET-MAD, first guess at the structure, which DFT may not use (7 atoms): 11 s on 4 vCPUs (AMD EPYC).", "r²SCAN+rVV10 single point, 3 runs (7 atoms): from 7 s (4×4×4 k-mesh, spin-polarised) to 15 s (245 k-points) on 4 vCPUs (Intel Xeon), summing to 33 s.", "r²SCAN+rVV10 relaxation (7 atoms, 4×4×4 k-mesh, 5 steps): 17 s on 4 vCPUs (Intel Xeon Platinum 8488C).", "r²SCAN+rVV10 single point with band energies, 2 runs (7 atoms, 4×4×4 k-mesh): 16 s (bands at 3 k-points) and 27 s (bands at 62 k-points) on 4 vCPUs (Intel Xeon).", "r²SCAN+rVV10+SOC single point with band energies (7 atoms, 32 k-points, bands at 8 k-points): 33 s on 4 vCPUs (Intel Xeon).", "r²SCAN+rVV10+SOC single point with band energies (7 atoms, 32 k-points, with a search for the band edges over many further k-points): 11 s on 16 vCPUs (AMD EPYC).", "Together these used 12 vCPU-minutes."]}}